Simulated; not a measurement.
{"material": "amorphous SiO₂/largely crystalline HfO₂ with an oxide layer of 75% Ge and 25% Nb", "family": "dipole layers between amorphous silica and largely crystalline hafnia", "design": {"dopant": "Nb", "codopant": "Ge", "share": 75}, "added_cations_1e14_per_cm2": {"Ge": 5.44, "Nb": 1.81}, "method": "Learned potentials made this structure. NEP89 quenched the two films, and PET-MAD relaxed them, and then, with every mass set to 25 u, melted the middle of the stack at 5000 K, held it at 3200 K for 4.5 ps, cooled it to 1400 K in 9 ps and then to 100 K, and relaxed it. r²SCAN at 500 eV (PAW, Γ point, dipole correction) then relaxed it for up to 12 steps, towards 0.12 eV/Å. Atoms tagged 0 stayed where the potentials put them, and those tagged 2 moved as one body. The undoped stacks' and crystalline oxides' values were calculated beforehand in the DFT code, with the same PAW files. A threshold shift is the vacuum step of a blank, which is the same stack with a layer of HfO₂, less this stack's.", "check_against_measurements": "This method missed its check: for six elements, differences between mean shifts were 0.32 V off, where 0.25 was allowed and predicting no change gives 0.44. That supports a large change's direction, and not its size. The other quantities are unchecked. No measured shift was compared for Ge. No measured shift was compared for Nb.", "limits": "There is no silicon channel, gate metal or fixed charge, and the layer was put at the interface by hand. The potentials have no explicit long-range electrostatics. PET-MAD's energies favour large dipoles more than r²SCAN's do, so it probably exaggerates differences between layers. The slab's free faces can set its gap. The melt's height is fixed by an assumed volume for each oxide, which the added thickness mostly repeats.", "note": "This is one small glass. Its step scatters from glass to glass by 0.6 to 1.2 V, depending on the layer, so only the mean of many is a prediction. A state's shares are as the DFT code divides it among the atoms, and another division would give other shares.", "zero_of_the_shifts": "The blank only adds HfO₂ to HfO₂, which should shift nothing, yet its vacuum step lies 0.26 ± 0.05 V from that of the stack with no layer, for an unknown cause. So the zero of these shifts is unsure by about that much, and those from the blank were mostly more negative than the measured ones. This layer's mean shift is negative from the blank and positive from the stack with no layer, so the calculation doesn't show which way it moves a threshold.", "threshold_shift_of_all_cells_V": {"mean": -0.084, "standard_error": 0.078, "cells": 128, "mean_from_the_stack_with_no_layer": 0.18}, "r2SCAN": {"vacuum_step_hafnia_less_silica_eV": -0.498, "slab_gap_eV": 2.997, "highest_filled_state_shares": {"Si": 0.0, "O": 0.96, "Hf": 0.04, "Ge": 0.0, "Nb": 0.0}, "lowest_empty_state_shares": {"Si": 0.01, "O": 0.33, "Hf": 0.04, "Ge": 0.05, "Nb": 0.58}, "threshold_shift_V": -1.367, "largest_force_left_eV_per_angstrom": 0.112, "dopants": {"Ge": {"effective_coordination_number": 3.91, "oxygen_bond_angstrom": 1.762, "share_of_its_oxygens_on_Si": 0.45, "share_of_its_oxygens_on_Hf": 0.41}, "Nb": {"effective_coordination_number": 5.07, "oxygen_bond_angstrom": 1.99, "share_of_its_oxygens_on_Si": 0.0, "share_of_its_oxygens_on_Hf": 0.75}}, "Si_O_Si_bridges": 42, "oxygens_on_one_Si": 12, "O_O_bonds": 0}, "structure_from_the_learned_potentials": {"cell_angstrom": [10.5, 10.5, 29.0], "elements": "Si O O O O Si O Si O O O O O O O O Si O O O O Si Si O Si Si Si Si O O O O O O O O O Si O O O Si Si O O O Si O Si Si Si Si O O Si O O O O O O O Si Si O O Si Si O Si O O O O O O O Hf O O O O O O Hf Hf Hf Hf Hf Hf Hf O O Hf Hf Hf Hf Hf Hf Hf Hf Hf Hf O O O O O Hf O O O Hf O O Hf O O O O O O O O O O O O O Hf O O Hf O O O O O Hf O O O O O O O Ge Ge O O Nb O O O O O Nb O O Ge O O Ge O Ge O O Ge O", "tags": "0000011001100101111111111000100010000001101111100111010010010100111111102211121211121211122221211111122122122111212211122212221222112222111221121111111111111111111111111", "positions_angstrom": [[9.438, 1.567, 7.172], [3.667, 6.087, 7.331], [10.252, 8.343, 5.551], [7.912, 2.169, 7.324], [0.241, 3.894, 8.453], [0.261, 9.042, 14.32], [3.173, 4.286, 11.352], [0.986, 3.529, 7.079], [6.335, 0.138, 7.086], [7.234, 6.794, 13.578], [5.191, 0.591, 11.148], [3.45, 8.221, 8.854], [4.907, 9.695, 5.194], [1.481, 2.381, 10.488], [9.073, 8.654, 8.05], [0.923, 4.217, 12.551], [0.681, 5.786, 12.212], [7.546, 2.013, 11.104], [0.61, 5.752, 10.576], [5.924, 3.916, 15.765], [3.341, 9.368, 12.242], [6.013, 6.98, 10.497], [8.507, 3.196, 11.684], [1.964, 6.683, 12.682], [10.134, 4.948, 9.536], [6.342, 1.71, 7.441], [2.511, 9.424, 8.264], [1.383, 8.343, 5.755], [0.344, 8.845, 12.704], [2.467, 2.821, 7.202], [5.47, 8.047, 7.134], [5.261, 2.635, 6.625], [7.792, 4.372, 12.56], [9.355, 0.16, 6.391], [1.267, 4.969, 6.405], [10.402, 2.577, 6.316], [9.43, 6.233, 8.791], [3.481, 10.419, 5.606], [10.253, 1.352, 8.566], [1.886, 10.437, 9.345], [5.385, 6.377, 9.154], [2.72, 5.62, 6.085], [4.684, 4.527, 11.925], [9.188, 3.969, 10.437], [5.918, 1.898, 9.009], [5.412, 8.418, 10.922], [1.985, 3.247, 11.789], [7.583, 8.795, 5.806], [6.082, 9.27, 6.271], [5.998, 1.918, 10.612], [4.895, 9.657, 11.807], [8.907, 7.654, 9.317], [2.229, 6.995, 5.321], [10.479, 0.365, 10.99], [9.071, 9.065, 6.462], [2.196, 9.582, 5.036], [9.495, 2.352, 12.696], [1.453, 8.596, 7.361], [3.56, 4.339, 5.418], [7.54, 7.302, 10.126], [3.37, 10.364, 7.246], [9.745, 8.4, 10.471], [4.518, 7.212, 8.143], [3.714, 2.834, 6.105], [10.408, 0.192, 14.491], [9.75, 6.132, 12.941], [9.878, 9.513, 11.598], [8.342, 5.55, 13.573], [5.531, 5.863, 11.545], [0.789, 1.06, 9.794], [5.397, 3.229, 11.304], [3.457, 1.497, 5.175], [0.317, 9.793, 21.938], [3.821, 2.019, 22.146], [3.857, 3.273, 18.157], [5.203, 0.575, 20.073], [5.499, 8.621, 20.294], [7.32, 0.546, 23.526], [7.27, 1.483, 19.143], [7.316, 9.792, 21.939], [4.726, 6.343, 16.248], [5.597, 3.39, 20.104], [2.467, 5.413, 18.575], [5.568, 6.953, 23.957], [7.67, 3.635, 19.721], [3.819, 0.545, 23.525], [1.9, 4.072, 17.302], [7.055, 10.01, 19.861], [9.067, 5.724, 17.75], [2.068, 8.384, 22.422], [9.068, 3.137, 22.442], [9.066, 4.511, 23.911], [2.069, 1.696, 23.962], [8.376, 8.6, 16.672], [5.568, 8.383, 22.422], [0.221, 9.047, 19.349], [7.707, 3.106, 15.873], [5.281, 1.821, 18.515], [5.747, 0.424, 15.11], [3.742, 4.502, 19.766], [3.65, 9.735, 19.856], [7.317, 5.803, 23.536], [3.817, 5.804, 23.536], [1.825, 8.642, 14.667], [9.067, 6.952, 23.957], [5.566, 9.758, 23.889], [10.275, 0.435, 18.773], [2.066, 4.511, 23.911], [5.569, 3.135, 22.443], [9.772, 7.754, 17.968], [8.945, 8.962, 20.246], [2.14, 3.285, 20.343], [0.318, 5.802, 23.535], [5.214, 6.023, 19.055], [3.816, 4.543, 21.957], [0.319, 0.546, 23.525], [9.058, 10.414, 16.738], [7.571, 1.365, 14.433], [6.653, 8.874, 15.408], [0.317, 4.544, 21.955], [5.568, 4.511, 23.91], [7.318, 4.545, 21.956], [4.533, 1.786, 14.417], [0.318, 2.022, 22.146], [9.071, 9.756, 23.89], [2.067, 6.952, 23.955], [5.83, 9.592, 13.177], [3.818, 7.267, 22.14], [0.317, 7.266, 22.138], [9.068, 8.382, 22.422], [7.354, 6.721, 17.087], [9.632, 2.319, 15.968], [2.07, 3.135, 22.442], [9.069, 1.695, 23.964], [7.318, 7.266, 22.139], [7.32, 2.021, 22.148], [1.882, 1.662, 15.818], [3.812, 0.437, 18.016], [0.694, 1.876, 19.947], [5.571, 1.696, 23.964], [2.069, 9.758, 23.89], [1.975, 8.428, 20.197], [9.301, 2.788, 20.369], [3.813, 9.792, 21.937], [3.028, 4.034, 15.459], [0.225, 5.003, 16.973], [9.015, 0.904, 13.548], [3.144, 9.723, 16.908], [8.632, 5.394, 19.571], [6.795, 8.964, 18.094], [0.128, 1.021, 16.788], [7.934, 3.846, 17.703], [6.236, 1.476, 16.696], [8.451, 4.822, 15.012], [2.373, 2.194, 12.961], [2.076, 0.51, 20.111], [5.544, 7.254, 17.812], [3.909, 8.421, 17.949], [8.594, 10.049, 12.473], [6.045, 7.989, 14.024], [9.631, 8.234, 15.099], [4.404, 7.36, 13.838], [2.839, 8.062, 13.334], [4.604, 4.62, 13.526], [4.64, 4.882, 15.249], [1.416, 9.756, 17.181], [0.855, 2.496, 18.018], [2.913, 2.333, 14.611], [4.095, 9.822, 15.487]]}, "structure_after_r2SCAN": {"cell_angstrom": [10.5, 10.5, 29.0], "elements": "Si O O O O Si O Si O O O O O O O O Si O O O O Si Si O Si Si Si Si O O O O O O O O O Si O O O Si Si O O O Si O Si Si Si Si O O Si O O O O O O O Si Si O O Si Si O Si O O O O O O O Hf O O O O O O Hf Hf Hf Hf Hf Hf Hf O O Hf Hf Hf Hf Hf Hf Hf Hf Hf Hf O O O O O Hf O O O Hf O O Hf O O O O O O O O O O O O O Hf O O Hf O O O O O Hf O O O O O O O Ge Ge O O Nb O O O O O Nb O O Ge O O Ge O Ge O O Ge O", "tags": "0000011001100101111111111000100010000001101111100111010010010100111111102211121211121211122221211111122122122111212211122212221222112222111221121111111111111111111111111", "positions_angstrom": [[9.438, 1.567, 7.172], [3.667, 6.087, 7.331], [10.252, 8.343, 5.551], [7.912, 2.169, 7.324], [0.241, 3.894, 8.453], [0.454, 8.878, 14.241], [3.347, 4.171, 11.296], [0.986, 3.529, 7.079], [6.335, 0.138, 7.086], [7.344, 6.562, 13.637], [5.473, 0.322, 11.096], [3.45, 8.221, 8.854], [4.907, 9.695, 5.194], [1.548, 2.332, 10.478], [9.073, 8.654, 8.05], [1.082, 4.135, 12.504], [0.805, 5.696, 12.176], [7.705, 1.911, 11.035], [0.686, 5.713, 10.542], [6.193, 3.66, 15.608], [3.505, 9.305, 12.308], [6.074, 6.81, 10.473], [8.643, 3.072, 11.697], [2.101, 6.587, 12.598], [10.153, 4.948, 9.543], [6.342, 1.71, 7.441], [2.511, 9.424, 8.264], [1.383, 8.343, 5.755], [0.539, 8.771, 12.614], [2.467, 2.821, 7.202], [5.47, 8.047, 7.134], [5.261, 2.635, 6.625], [7.925, 4.18, 12.642], [9.355, 0.16, 6.391], [1.267, 4.969, 6.405], [10.402, 2.577, 6.316], [9.43, 6.233, 8.791], [3.481, 10.419, 5.606], [10.253, 1.352, 8.566], [1.895, 10.429, 9.334], [5.388, 6.332, 9.112], [2.72, 5.62, 6.085], [4.851, 4.326, 11.929], [9.257, 3.946, 10.471], [5.952, 1.851, 9.024], [5.38, 8.147, 11.015], [2.146, 3.162, 11.768], [7.583, 8.795, 5.806], [6.082, 9.27, 6.271], [6.14, 1.74, 10.626], [5.071, 9.471, 11.866], [8.921, 7.651, 9.31], [2.229, 6.995, 5.321], [10.499, 0.316, 10.952], [9.071, 9.065, 6.462], [2.196, 9.582, 5.036], [9.659, 2.229, 12.687], [1.453, 8.596, 7.361], [3.56, 4.339, 5.418], [7.546, 7.305, 10.078], [3.37, 10.364, 7.246], [9.783, 8.345, 10.464], [4.518, 7.212, 8.143], [3.714, 2.834, 6.105], [10.65, 0.029, 14.47], [9.868, 5.997, 12.905], [9.991, 9.441, 11.589], [8.506, 5.382, 13.609], [5.788, 5.55, 11.414], [0.807, 1.049, 9.786], [5.466, 2.917, 11.461], [3.457, 1.497, 5.175], [0.699, 9.197, 21.883], [4.203, 1.423, 22.092], [4.216, 2.846, 18.121], [5.61, 0.024, 20.074], [5.854, 7.982, 20.048], [7.702, -0.049, 23.472], [7.635, 1.084, 19.12], [7.698, 9.197, 21.885], [5.127, 6.174, 16.22], [5.957, 2.894, 20.097], [2.774, 4.942, 18.618], [5.95, 6.358, 23.903], [8.024, 3.273, 19.718], [4.201, -0.051, 23.471], [2.191, 3.683, 17.262], [7.515, 9.663, 19.821], [9.425, 5.455, 17.827], [2.45, 7.788, 22.368], [9.451, 2.541, 22.388], [9.448, 3.915, 23.857], [2.451, 1.101, 23.907], [8.689, 8.295, 16.645], [5.95, 7.788, 22.368], [0.685, 8.766, 19.433], [7.975, 2.942, 15.863], [5.616, 1.391, 18.552], [5.999, 0.21, 15.104], [4.099, 4.038, 19.722], [4.003, 9.233, 19.804], [7.699, 5.207, 23.482], [4.2, 5.208, 23.482], [1.994, 8.466, 14.621], [9.449, 6.356, 23.903], [5.949, 9.162, 23.835], [10.479, 0.082, 18.735], [2.448, 3.915, 23.856], [5.951, 2.54, 22.388], [10.099, 7.449, 17.891], [9.357, 8.536, 20.215], [2.558, 2.674, 20.298], [0.7, 5.207, 23.481], [5.566, 5.514, 19.043], [4.198, 3.948, 21.903], [0.701, -0.049, 23.471], [9.315, 10.122, 16.67], [7.791, 1.217, 14.452], [6.906, 8.655, 15.442], [0.699, 3.949, 21.901], [5.95, 3.916, 23.856], [7.7, 3.949, 21.902], [4.755, 1.518, 14.354], [0.7, 1.426, 22.092], [9.453, 9.16, 23.836], [2.449, 6.357, 23.901], [6.031, 9.356, 13.205], [4.2, 6.671, 22.086], [0.699, 6.67, 22.084], [9.45, 7.786, 22.368], [7.647, 6.446, 17.246], [9.867, 2.054, 15.995], [2.452, 2.54, 22.388], [9.451, 1.1, 23.91], [7.7, 6.67, 22.085], [7.702, 1.425, 22.093], [2.133, 1.576, 15.816], [4.101, 0.061, 18.085], [0.99, 1.457, 19.892], [5.953, 1.1, 23.91], [2.451, 9.162, 23.836], [2.405, 7.877, 20.177], [9.64, 2.339, 20.316], [4.195, 9.196, 21.883], [3.339, 3.834, 15.469], [0.529, 4.651, 17.013], [9.239, 0.782, 13.586], [3.432, 9.406, 16.911], [9.057, 5.005, 19.637], [7.17, 8.746, 18.076], [0.359, 0.727, 16.778], [8.177, 3.599, 17.714], [6.465, 1.221, 16.703], [8.737, 4.671, 15.046], [2.584, 2.126, 12.932], [2.195, -0.156, 19.964], [5.919, 6.976, 18.052], [4.19, 8.067, 17.916], [8.754, 9.937, 12.534], [6.173, 7.762, 14.132], [9.834, 8.025, 14.977], [4.536, 7.179, 13.818], [3.011, 7.918, 13.298], [4.76, 4.518, 13.508], [4.929, 4.734, 15.248], [1.705, 9.494, 17.143], [1.118, 2.143, 18.019], [3.182, 2.175, 14.575], [4.353, 9.59, 15.49]]}, "run_times": ["melt and quench of 2 cells with the learned potential PET-MAD, 64 runs (169 atoms): 3,325 to 6,371 s each on 4 vCPUs (AMD EPYC, Intel Xeon).", "r²SCAN relaxation, 128 runs (169 atoms): 109 to 1,990 s each on 16 vCPUs (AMD EPYC, Intel Xeon).", "HSE06 single point, 4 runs (169 atoms): 419 to 728 s each on 16 vCPUs (AMD EPYC, Intel Xeon)."]}